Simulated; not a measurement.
{"what": "Modifying a surface, as before an etch: O replaced by 2 Br, on bare tetragonal SrTiO₃(001), TiO₂-ended", "coverage": "3 exchanges in the cell, which is 2.5 per nm², or 3/4 for each (1×1) cell of the unreconstructed face (a tetragonal cell, with twice the cubic one's area)", "series": "The coverage changes, through 1, 3 and 6 in the cell.", "method": "Plane-wave PAW DFT in our DFT code, with a smooth cutoff centred on 570 eV, a Γ-centred 2×2 mesh, a dipole correction, and Gaussian smearing of 0.02 eV, extrapolated to zero. Slabs and gases were relaxed in r²SCAN+rVV10. RPBE, rev-vdW-DF2 and HSE06 are single points on the r²SCAN+rVV10 structures and lattice, and of those only rev-vdW-DF2 has dispersion. The cell keeps the untreated lattice, so a modified layer can be strained. Energies have no zero-point, thermal or spin–orbit terms, and none is a barrier. Each slab's energy had a search for lower electronic states, spin-polarised ones included (a lighter one in HSE06). Each gas is the lowest of a few shapes, in each functional's own lowest spin, which needn't be the measured ground state.", "starting_surface": "Sr₁₆Ti₂₄O₆₄, over 121.1 Å². The slab was cut from the bulk crystal, with 5 planes, of which the lowest 2 are held. Its back is bare and relaxed. This slab is the plain cut of the crystal's low-temperature form, and leaves out any reconstruction of the real face.", "search": "Basin hopping with short anneals, on the learned potentials PET-MAD-XS and PET-MAD-S (1.6), which have no spin, tried 5,988 structures, with the added atoms on the surface, in its bonds and beneath it. From the lowest, 400 more were tried on another learned potential. The lowest structures at a lower coverage (repeated at other sites), at a neighbouring coverage (after a further search) and with other added elements were also tried here, first on a learned potential. The surface's own atoms could move, but none was added or lost beyond the exchange, which fixes only the net composition. A structure didn't count if a molecule had come off, if two like added atoms had bonded, if one lay among the held atoms, or if it stood over 6 Å above the starting top. DFT calculated 19 of them and relaxed 17, with PET-MAD-S choosing the optimiser's steps. The lowest in this cell needn't be the real surface's form, nor one that it can reach.", "known_errors": "This surface's values haven't been checked against measurements. On elemental metals, r²SCAN+rVV10 overbound 14 measured adatoms by a mean 12% of their bonds (0.41 eV), and RPBE erred by 5%. Against nine measured enthalpies of reactions among main-group gases, the bare electronic energies were off by a mean 2% (0.16 eV) in r²SCAN+rVV10, 8% in RPBE, 5% in rev-vdW-DF2 and 2% in HSE06. Against four of tungsten's fluorides, which also lack spin–orbit coupling, r²SCAN+rVV10 overbound by a mean 7% (0.9 eV). Removal energies haven't been checked against measurements, and aren't etch rates. They can jump by several eV between coverages, with how well the hole heals. Of about 1,600 whose remaining atoms another calculation also reached, a fifth were over 10% lower with the rest in its lowest known form. RPBE's removal energies can be far below the others'. In one test each on Si, TiN and HfO₂, relaxing the slabs in RPBE at its own volume raised them by 1, 5 and 19% (up to 0.65 eV), which closed under a fifth of that difference. A second search, twice as hard and from another seed, ended over 0.05 eV a cell above or below the first in 3 of 78 plain overlayers, and in 33 of 76 rebuilt layers. Those 33 differed by a median 3% of the mean reaction energy (0.04 eV), and four by over 10%. On the same structures and one k-point, VASP differed from our DFT code by a mean 0.7% in both 173 reaction energies (0.01 eV) and 100 removal energies (0.03 eV). Lower structures can still have been missed. A rebuilt layer's shift of levels depends on the structure that its search ended in, which all the methods share. In 76 such layers a second search moved it by a mean 22% (0.24 eV) in r²SCAN+rVV10, and by up to 2 eV, with a change of sign. It moved 78 plain overlayers' shifts by a mean 4%, and seven of those by 0.05 to 0.5 eV.", "lowest_structure_in_r²SCAN+rVV10": "Back bonds broken in the cell, besides those of the atoms that were exchanged: 3. Added atoms that lie beneath a neighbour: 0. Atoms other than H, N, O, S and halogens that lie over 1.2 Å from the starting places that they best match: 1 Ti (up to 3.3 Å). New bonds among the surface's own atoms: 3 Ti–O. These changes count from a shifted, turned or mirrored copy of the starting surface, which is nearer to this structure.", "reaction_energies_eV (negative is downhill)": [{"reaction": "O(surface) + 2 HBr(g) → 2 Br(surface) + H₂O(g)", "mean_from_the_starting_surface": {"r²SCAN+rVV10": -2.02, "RPBE": -1.39, "rev-vdW-DF2": -1.8, "HSE06": -1.81}, "methods_on_its_sign": "they agree", "mean_from_1_to_3_in_the_cell": {"r²SCAN+rVV10": -1.92, "RPBE": -1.28, "rev-vdW-DF2": -1.71, "HSE06": -1.71}}, {"reaction": "O(surface) + Br₂(g) → 2 Br(surface) + 1/2 O₂(g)", "mean_from_the_starting_surface": {"r²SCAN+rVV10": -0.58, "RPBE": 0.02, "rev-vdW-DF2": -0.26, "HSE06": -0.28}, "methods_on_its_sign": "too near zero to tell"}], "taking_off_an_atom": {"about": "The energy to take one atom of the surface into the gas, alone or with ligands from within 5 Å. PET-MAD-S ranked up to 12 unlike atoms that have enough within that reach, mostly with only their own and the nearest others, and DFT relaxed what the easiest of those left behind. That had no further search, so each value is an upper bound on its reaction's energy in this cell. A lone atom was taken from a modified site. Bonds and moves are net changes, since a like atom can drop into the hole. Only these products were tried.", "from_this_surface": [{"leaves_as": "SrBr₂(g)", "its_unpaired_electrons_in_r²SCAN+rVV10": 0, "energy_eV": {"r²SCAN+rVV10": 4.4, "RPBE": 1.51, "rev-vdW-DF2": 3.93, "HSE06": 2.86}, "methods_on_the_sign": "they agree", "bonds_cut": {"Sr–O": 7, "Ti–Br": 2, "Sr–Br": 1}, "net_bonds_gained_by_the_rest": {"Sr–O": -2, "Ti–O": -2}, "its_ligands": "It had none of its 2 ligands, and took 2 from other atoms.", "atoms_tried": 1, "largest_move_of_the_rest_Å": 0.73}, {"leaves_as": "TiBr₄(g)", "its_unpaired_electrons_in_r²SCAN+rVV10": 0, "energy_eV": {"r²SCAN+rVV10": 5.05, "RPBE": 2.27, "rev-vdW-DF2": 4.37, "HSE06": 3.93}, "methods_on_the_sign": "they agree", "bonds_cut": {"Sr–Br": 1, "Ti–Br": 4, "Ti–O": 3}, "net_bonds_gained_by_the_rest": {"Sr–Br": 2}, "its_ligands": "It had 3 of its 4 ligands, and took 1 from other atoms.", "atoms_tried": 4, "largest_move_of_the_rest_Å": 2.37}]}, "the_modified_layer": {"about": "All in r²SCAN+rVV10, as means over each group. For the surface's own atoms, two numbers are the values before and after the modification. Bonds are judged by distance. A back bond joins two of the starting surface's atoms, other than H and terminal groups, and counts as broken once it's 25% longer or another atom has gone into it. ICOHP (more negative for a stronger covalent bond, and not a bond energy) and the bond order ICOBI come from our DFT code's own, still provisional projection, and compare only between bonds of the same elements. Bader's charges are left out where their basins are in doubt. Löwdin's depend on the projection, and show only trends.", "added_atoms": [{"atoms": "3 Br, bonded to 2 Ti", "height_over_those_Å": 1.81, "Bader_charge_e": -0.6, "Löwdin_charge_e": -0.31, "Br–Ti": {"length_Å": 2.634, "range_Å": [2.55, 2.73], "ICOHP_eV": -2.42, "ICOBI": 0.47}}, {"atoms": "2 Br, bonded to 1 Ti", "height_over_those_Å": 2.33, "Bader_charge_e": -0.52, "Löwdin_charge_e": -0.29, "Br–Ti": {"length_Å": 2.38, "ICOHP_eV": -4.33, "ICOBI": 1.01}}, {"atoms": "1 Br, bonded to 1 Sr and 1 Ti", "height_over_those_Å": 1.82, "Bader_charge_e": -0.62, "Löwdin_charge_e": -0.4, "Br–Sr": {"length_Å": 3.305, "ICOHP_eV": -0.6, "ICOBI": 0.09}, "Br–Ti": {"length_Å": 2.511, "ICOHP_eV": -3.15, "ICOBI": 0.63}}], "lowest_and_highest_added_atom_over_the_starting_top_Å": [0.87, 2.6], "mean_distance_to_the_nearest_like_added_atom_Å": {"Br": 3.95}, "the_surface's_atoms": [{"atoms": "1 Sr, bonded to 1 Br of the added atoms", "rise_Å": 0.02, "Bader_charge_e": [1.62, 1.63], "change_of_Löwdin_charge_e": -0.01, "back_bonds_an_atom": {"before": 8.0, "kept": 8.0}, "kept_back_bonds": {"to": "O", "length_Å": [2.693, 2.761], "ICOHP_eV": [-0.58, -0.52], "ICOBI": [0.065, 0.06]}}, {"atoms": "6 Ti, bonded to 1 Br of the added atoms", "rise_Å": 0.12, "Bader_charge_e": [2.29, 2.24], "change_of_Löwdin_charge_e": -0.07, "back_bonds_an_atom": {"before": 5.0, "kept": 4.3, "broken": 0.2, "lost_in_the_exchange": 0.5}, "kept_back_bonds": {"to": "O", "length_Å": [1.926, 1.928], "ICOHP_eV": [-4.88, -4.8], "ICOBI": [0.784, 0.748]}}, {"atoms": "1 Ti, bonded to 3 Br of the added atoms", "rise_Å": 1.14, "Bader_charge_e": [2.29, 2.14], "change_of_Löwdin_charge_e": -0.15, "back_bonds_an_atom": {"before": 5.0, "kept": 1.0, "broken": 2.0, "lost_in_the_exchange": 2.0, "new": {"O": 2.0}}, "kept_back_bonds": {"to": "O", "length_Å": [2.036, 1.781], "ICOHP_eV": [-3.65, -6.6], "ICOBI": [0.532, 1.187]}}], "broken_back_bonds_in_the_cell": 3}, "levels_eV": {"about": "The edges are the highest filled and lowest empty levels on the mesh, from the vacuum over the top face. The whole slab's are often states of its untreated back, so the upper half's take only levels with a third or more of their weight above about the starting slab's middle, and can jump by 1 eV or more as a level crosses that share. They are a thin slab's, which may be surface states, and aren't the bulk's ionisation energy or electron affinity.", "edges": {"r²SCAN+rVV10": {"before": {"whole_slab": [-5.5, -3.78], "upper_half": [-5.5, -3.78]}, "after": {"whole_slab": [-7.0, -5.46], "upper_half": [-7.5, -5.46]}}, "HSE06": {"before": {"whole_slab": [-6.16, -3.3], "upper_half": [-6.16, -3.3]}, "after": {"whole_slab": [-7.73, -5.04], "upper_half": [-7.99, -5.04]}}}, "rise_of_the_vacuum_level_over_the_held_atoms'_potential": {"r²SCAN+rVV10": 1.5, "RPBE": 1.5, "rev-vdW-DF2": 1.32, "HSE06": 1.57}}, "other_structures": {"others_that_r²SCAN+rVV10_relaxed_to_within_0.01_to_0.2_eV_a_cell": 7, "some_with_other_sites_or_bonds (which needn't be the next lowest)": [{"r²SCAN+rVV10_energy_above_this_one_eV_a_cell": 0.05, "added_atoms": "3 Br bonded to 1 Ti; 3 Br bonded to 2 Ti. Broken bonds of the surface's own: 3. New ones: 3."}, {"r²SCAN+rVV10_energy_above_this_one_eV_a_cell": 0.1, "added_atoms": "3 Br bonded to 1 Ti; 3 Br bonded to 2 Ti. Broken bonds of the surface's own: 0."}]}, "structure": {"about": "Relaxed in r²SCAN+rVV10, in Cartesian Å, and without its 40 deepest atoms.", "cell": [[11.005, 0.0, 0.0], [0.0, 11.005, 0.0], [0.0, 0.0, 27.0]], "added": ["Br 5.85 5.51 12.39", "Br 2.68 2.75 12.32", "Br 8.49 2.96 12.27", "Br 10.72 10.69 12.14", "Br 9.92 6.74 11.70", "Br 7.05 9.52 10.66"], "others": ["Ti 7.95 5.22 10.84", "Ti 2.81 2.80 9.96", "O 6.88 4.00 9.85", "Ti 0.18 0.18 9.85", "O 7.14 6.45 9.84", "Ti 5.30 5.55 9.83", "O 4.01 9.69 9.82", "O 9.39 4.54 9.79", "Ti 8.17 2.48 9.79", "O 4.19 6.95 9.77", "Ti 0.15 5.45 9.75", "O 1.40 6.86 9.72", "O 4.05 4.18 9.72", "Ti 5.28 0.03 9.71", "O 1.26 4.07 9.69", "O 4.14 1.45 9.69", "Ti 2.65 8.33 9.64", "O 1.28 9.57 9.62", "O 1.43 1.38 9.62", "O 9.65 1.34 9.61", "O 6.86 1.32 9.61", "Sr 5.65 8.19 7.97", "O 10.88 5.64 7.92", "O 5.51 10.83 7.91", "O 5.51 5.51 7.89", "Sr 5.49 2.81 7.88", "O 10.87 10.86 7.88", "O 8.28 2.83 7.85", "Sr 8.25 10.92 7.85", "O 2.81 8.26 7.84", "O 2.76 2.81 7.83", "Sr 10.98 2.73 7.82", "Sr 2.75 5.49 7.81", "Sr 2.71 0.02 7.79", "Sr 10.98 8.26 7.77", "O 8.36 8.31 7.76", "Sr 8.22 5.50 7.70", "Ti 2.75 2.73 5.98", "O 6.81 1.44 5.97", "Ti 8.26 8.23 5.96", "O 1.30 1.44 5.96", "O 4.08 1.32 5.95", "Ti 8.23 2.69 5.94", "O 1.41 4.22 5.94", "Ti 10.97 10.95 5.93", "O 1.44 9.69 5.92", "O 1.32 6.96 5.92", "O 6.80 6.94 5.91", "O 9.56 1.33 5.91", "Ti 5.50 5.47 5.91", "O 9.69 4.09 5.90", "O 4.18 4.10 5.90", "O 4.06 6.83 5.89", "O 6.92 4.20 5.88", "O 6.93 9.72 5.88", "O 4.18 9.58 5.88", "Ti 5.49 10.94 5.88", "Ti 10.97 5.47 5.87", "Ti 2.76 8.21 5.86", "O 9.58 6.82 5.83", "O 9.70 9.58 5.80"]}, "run_times": ["r²SCAN+rVV10 relaxation of the starting surface in our DFT code, with other functionals' single points (104 atoms): 1,175 s on 16 vCPUs (Intel Xeon).", "r²SCAN+rVV10 relaxations of a gas in our DFT code, with other functionals' single points, 6 runs (2 to 5 atoms): 143 to 800 s each on 8 vCPUs (AMD EPYC, AMD EPYC 9755).", "relaxations with the treatment undone, on the learned potential PET-MAD-S (1.6): 144 s on 16 vCPUs (Intel Xeon 6975P-C).", "HSE06 single points in our DFT code, from r²SCAN+rVV10's states, 2 runs (104 to 107 atoms): 51 to 120 s each on one H100.", "basin hopping on the learned potentials PET-MAD-XS and PET-MAD-S (1.6), 3 runs (107 atoms): 1,140 to 1,853 s each on 16 vCPUs (AMD EPYC).", "random changes to structures, with no calculation, 2 runs: 7 to 10 s each on 4 vCPUs (AMD EPYC).", "relaxations with a learned potential, and not DFT, 5 runs (107 atoms): 3 to 15 s each on one shared H100.", "r²SCAN+rVV10 relaxations of a coverage's candidates in our DFT code, with other functionals' single points (107 atoms): 4,834 s on 16 vCPUs (AMD EPYC 9755).", "r²SCAN+rVV10 relaxations of the surfaces that products leave behind, in our DFT code, with other functionals' single points (104 atoms): 1,934 s on 16 vCPUs (AMD EPYC 9755)."]}